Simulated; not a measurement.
{"formula": "Li2MnCl5", "space_group": "Cm", "property": "electric field gradients and quadrupole couplings", "method": {"name": "r²SCAN+U (U = 1.7 eV on Mn)", "program": "dft", "known_error": "In our tests on 74 crystals, none a known magnet or with a U, 83 quadrupole couplings lay typically 10% from the measured ones, but small ones can be far off, and in four salts with nearly degenerate d orbitals Fe's Mössbauer splittings were mostly 1.6 to 3 times too large."}, "notes": ["The gradients are for atoms at rest. Vzz is the tensor's principal value of largest size. A coupling is the size of eQVzz/h, for the isotope's tabulated quadrupole moment Q (Stone, IAEA, INDC(NDS)-0833, 2021). A site's number counts its element's sites in the structure's order.", "The gradients are those of the magnetic state, whose order, uneven filling of the orbitals or slight distortion can give a site a gradient or an asymmetry that the structure's symmetry forbids. Where it makes a site's atoms differ, the largest is given. An NQR line leaves out the hyperfine field of that order, which would split it.", "The remaining notes are on the crystal's structure and ground state.", "In our tests on five chlorides and bromides, the gap in r²SCAN with a U was up to 1.5 eV too narrow.", "r²SCAN+U can choose the wrong magnetic order, or give one to a crystal that really has none."], "caution": "Some of these results are doubtful; see the notes after them.", "structure": {"cell": {"a": 9.877, "b": 8.153, "c": 5.766, "beta": 126.32}, "sites": [["Li", "4b", 0, 0.211, 0], ["Mn", "2a", 0.2028, 0, 0.811], ["Cl", "2a", 0.1703, 0, 0.3502], ["Cl", "2a", 0.4914, 0, 0.1092], ["Cl", "2a", 0.9226, 0, 0.6204], ["Cl", "4b", 0.2083, 0.2776, 0.8702]], "relaxed_in": "r²SCAN+U (U = 1.7 eV on Mn)", "starting_structure": "a calculated one from the Alexandria database"}, "values": {"sites": {"Li": {"Vzz_1e21_V_per_m2": -0.046, "asymmetry": 0.52, "isotope": "7Li", "quadrupole_coupling_size_MHz": 0.045, "highest_NQR_line_MHz": 0.023}, "Mn": {"Vzz_1e21_V_per_m2": 0.58, "asymmetry": 0.98, "isotope": "55Mn", "quadrupole_coupling_size_MHz": 4.62, "highest_NQR_line_MHz": 1.23}, "Cl1": {"Vzz_1e21_V_per_m2": 6.96, "asymmetry": 0.42, "Vzz_axis": "towards a neighbouring Mn", "isotope": "35Cl", "quadrupole_coupling_size_MHz": 13.7, "highest_NQR_line_MHz": 7.07}, "Cl2": {"Vzz_1e21_V_per_m2": 13.8, "asymmetry": 0.34, "Vzz_axis": "towards a neighbouring Mn", "isotope": "35Cl", "quadrupole_coupling_size_MHz": 27.4, "highest_NQR_line_MHz": 13.9}, "Cl3": {"Vzz_1e21_V_per_m2": 14.5, "asymmetry": 0.12, "Vzz_axis": "towards a neighbouring Mn", "isotope": "35Cl", "quadrupole_coupling_size_MHz": 28.6, "highest_NQR_line_MHz": 14.3}, "Cl4": {"Vzz_1e21_V_per_m2": 14.4, "asymmetry": 0.43, "Vzz_axis": "towards a neighbouring Mn", "isotope": "35Cl", "quadrupole_coupling_size_MHz": 28.4, "highest_NQR_line_MHz": 14.6}}}, "ground_state": {"method": "r²SCAN+U", "program": "dft", "energy_above_hull_meV_per_atom": 37, "magnetic_order": "antiferromagnetic"}, "notes_on_the_results": {"notes": ["By Löwdin's projections, Cl2's p orbital along the axis of Vzz holds 1.69 electrons, and the two across it 1.93 each on average; Cl3's p orbital along the axis of Vzz holds 1.68 electrons, and the two across it 1.93 each on average; Cl4's p orbital along the axis of Vzz holds 1.68 electrons, and the two across it 1.93 each on average. These counts move charge from anions to cations, so they compare only between sites with like neighbours, and to about 0.03 electron. In our tests such counts followed large changes of a gradient, but not always those of about 10%.", "Where the asymmetry is near 1, Vzz's sign and axis say little.", "The remaining notes are on the crystal's structure and ground state.", "The electrons with a U may settle in several states, and this is the lowest that a search found in this cell."]}, "run_times": {"this_property": ["r²SCAN+U single point with electric field gradients (16 atoms, 128 k-points, spin-polarised): 18 s on 16 vCPUs (AMD EPYC).", "r²SCAN+U single point (16 atoms, 128 k-points, spin-polarised): 21 s on 16 vCPUs (AMD EPYC).", "Together these used 10 vCPU-minutes."]}}